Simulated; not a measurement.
{"formula": "Ba2IrPdAl4", "space_group": "Amm2", "property": "Mössbauer parameters", "of": {"nucleus": "193Ir"}, "method": {"name": "r²SCAN", "program": "dft", "known_error": "These runs use's own PAW data, which differ from the ground state's."}, "notes": ["Spin–orbit coupling is left out, which can move the gradients at and beside Ir. In our tests it moved some heavy elements' by next to nothing, and Bi's in Bi₂Se₃ by over half."], "structure": {"cell": {"a": 7.377, "b": 4.292, "c": 12.309}, "sites": [["Ba", "2a", 0, 0, 0], ["Ba", "2b", 0.5, 0, 0.0817], ["Ir", "2a", 0, 0, 0.2583], ["Pd", "2b", 0.5, 0, 0.8203], ["Al", "4c", 0.1815, 0, 0.7346], ["Al", "4c", 0.3088, 0, 0.3478]], "relaxed_in": "r²SCAN", "starting_structure": "a calculated one from the Open Quantum Materials Database"}, "values": {"sites": {"Ir": {"isomer_shift_mm_per_s": 1.02, "quadrupole_splitting_mm_per_s": 4.39, "Vzz_1e21_V_per_m2": 28.4, "asymmetry": 0.15, "Vzz_axis": "along c"}}}, "ground_state": {"method": "r²SCAN", "program": "dft", "energy_above_hull_meV_per_atom": 1, "magnetic_order": "none"}, "notes_on_the_results": {"notes": ["The parameters are for atoms at rest. Velocities are for the γ ray of 73 keV. The splitting has the sign of eQVzz, for the ground level's tabulated quadrupole moment Q of +751 mb (Stone, IAEA, INDC(NDS)-0833, 2021).", "By Löwdin's projections in the DFT code, Ir's d orbitals hold 8.24 electrons, and dxy + dx²−y² − (dxz + dyz)/2 − dz² is −0.10, with z along the axis of Vzz. These counts move charge from anions to cations, so they compare only between sites with like neighbours, and to about 0.03 electron. A positive imbalance makes Vzz more positive, but uneven p orbitals, which aren't counted, often outweigh it.", "The isomer shift is against Ir metal, from the density at the nucleus by a straight line that is fitted to the measured shifts of 7 sites. So few sites make the known error itself unsure, and five of them are complex ions, which we calculated in salts of our own choice."]}, "run_times": {"this_property": ["r²SCAN single point with electric field gradients (8 atoms, 2,100 k-points): 3.0 min on 4 vCPUs (Intel Xeon).", "r²SCAN single point with electric field gradients on a coarser k-mesh as a check (8 atoms, 1,120 k-points): 42 s on 4 vCPUs (Intel Xeon).", "r²SCAN single point (8 atoms, 480 k-points): 37 s on 4 vCPUs (AMD EPYC).", "Together these used 17 vCPU-minutes."]}}